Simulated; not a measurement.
{"formula": "K2Zn(NH2)4", "space_group": "P-1", "property": "Seebeck coefficient against doping and temperature", "of": {"carriers": "holes"}, "method": {"name": "Boltzmann equation at a constant relaxation time, on HSE06's bands with spin–orbit coupling, as our own script fitted them to its levels and r²SCAN's", "program": "The DFT code and BoltzTraP2 26.3.1", "known_error": "In our only tests with gaps over 1 eV in r²SCAN, on three oxides and TiCoSb, whose gaps reach 2.2 eV, it fell short of all 14 measured coefficients, typically by a third."}, "notes": ["BoltzTraP2 interpolated the bands from 275 k-points that symmetry leaves distinct, and misses further points near the edges by about 1 meV.", "Each mass is that of one parabolic band with as many holes and the same conductivity or Seebeck coefficient.", "While one sign of carrier conducts, the coefficient depends on how the relaxation time changes with energy, and not on its length. The second set of values has scattering in proportion to the density of states, which in doped crystals missed measurements by more, nearly always falling short, and sometimes had the wrong sign.", "The highest power factor is sought among the dopings of 10¹⁷ to 10²¹ per cm³ that give the coefficient the carriers' own sign, and leave the Fermi level within 0.5 eV of the gap.", "Doping only moves the Fermi level in the static crystal's bands, which is crude at 10²¹ per cm³. Phonon drag and polarons are left out, and whether the crystal can be so doped or so heated isn't calculated.", "The remaining notes are on the crystal's structure and ground state.", "The gap in r²SCAN is typically 20 to 30% too narrow, by our tests."], "caution": "Some of these results are doubtful; see the notes after them.", "values": {"net_doping_per_cm3": [1e+18, 1e+19, 1e+20, 1e+21], "seebeck_coefficient_microvolt_per_K": {"300 K": [624, 426, 235, 76], "600 K": [713, 515, 318, 132], "900 K": [756, 558, 360, 166]}, "seebeck_coefficient_with_scattering_by_density_of_states_microvolt_per_K": {"300 K": [551, 353, 165, 15], "600 K": [650, 452, 256, 77], "900 K": [711, 512, 315, 130]}, "seebeck_coefficient_by_axis_microvolt_per_K": {"best conducting": {"300 K": [625, 428, 237, 75], "600 K": [711, 513, 316, 128], "900 K": [754, 555, 357, 163]}, "second": {"300 K": [622, 424, 233, 85], "600 K": [722, 524, 328, 147], "900 K": [767, 568, 371, 177]}, "third": {"300 K": [606, 408, 217, 80], "600 K": [716, 518, 323, 149], "900 K": [767, 569, 371, 181]}}, "conductivity_over_relaxation_time_1e18_per_ohm_m_s": {"300 K": [0.015, 0.15, 1.4, 9.6], "600 K": [0.0089, 0.089, 0.86, 6.6], "900 K": [0.006, 0.06, 0.59, 4.9]}, "conductivity_over_relaxation_time_by_axis_1e18_per_ohm_m_s": {"best conducting": {"300 K": [0.036, 0.36, 3.4, 24], "600 K": [0.022, 0.22, 2.1, 16], "900 K": [0.014, 0.14, 1.4, 12]}, "second": {"300 K": [0.0063, 0.063, 0.6, 4.0], "600 K": [0.0039, 0.039, 0.38, 3.0], "900 K": [0.0028, 0.028, 0.27, 2.3]}, "third": {"300 K": [0.0021, 0.021, 0.19, 1.0], "600 K": [0.0012, 0.012, 0.11, 0.85], "900 K": [0.00081, 0.0081, 0.079, 0.68]}}, "fermi_level_below_the_valence_band_top_eV": {"300 K": [-0.12, -0.06, 0.0, 0.09], "600 K": [-0.32, -0.2, -0.08, 0.06], "900 K": [-0.54, -0.36, -0.18, 0.01]}, "conductivity_mass_in_electron_masses": {"300 K": [1.9, 1.9, 2.0, 2.9], "600 K": [3.2, 3.2, 3.3, 4.2], "900 K": [4.7, 4.7, 4.8, 5.7]}, "seebeck_mass_in_electron_masses": {"300 K": [2.7, 2.8, 2.8, 2.6], "600 K": [2.7, 2.7, 2.7, 2.6], "900 K": [2.6, 2.6, 2.5, 2.4]}, "highest_power_factor_over_relaxation_time_1e10_W_per_m_K2_s": {"300 K": 9.0, "600 K": 13, "900 K": 14}, "doping_at_that_power_factor_per_cm3": {"300 K": 3e+20, "600 K": 5e+20, "900 K": 7e+20}, "seebeck_coefficient_at_that_power_factor_microvolt_per_K": {"300 K": 160, "600 K": 185, "900 K": 194}, "gap_of_these_bands_eV": 3.53}, "structure": {"cell": {"a": 6.688, "b": 7.427, "c": 7.888, "alpha": 72.67, "beta": 84.77, "gamma": 63.98}, "sites": [["K", "2i", 0.2036, 0.0639, 0.3203], ["K", "2i", 0.2499, 0.0026, 0.8654], ["Zn", "2i", 0.2845, 0.6003, 0.2306], ["N", "2i", 0.0744, 0.7262, 0.415], ["N", "2i", 0.0986, 0.694, 0.0024], ["N", "2i", 0.4601, 0.2812, 0.3323], ["N", "2i", 0.5039, 0.7343, 0.1812], ["H", "2i", 0.0311, 0.344, 0.5549], ["H", "2i", -0.0027, 0.6196, 0.0349], ["H", "2i", 0.1784, 0.6537, 0.5262], ["H", "2i", 0.2086, 0.6141, 0.9226], ["H", "2i", 0.3886, 0.3484, 0.7098], ["H", "2i", 0.3843, 0.7308, 0.6517], ["H", "2i", 0.4115, 0.2531, 0.4604], ["H", "2i", 0.3995, 0.317, 0.9179]], "relaxed_in": "r²SCAN", "starting_structure": "a calculated one from the Materials Project"}, "ground_state": {"method": "r²SCAN", "program": "dft", "energy_above_hull_meV_per_atom": 0, "magnetic_order": "none"}, "notes_on_the_results": {"notes": ["The bands are r²SCAN's, corrected by a fit to HSE06's own levels at 40 k-points. Near the edges the fit misses a point that is left out of it by about 1 meV, on average.", "The bands have a gap of 3.53 eV, against a gap of 2.54 eV in r²SCAN with spin–orbit coupling.", "Within 0.3 eV of their top, the valence bands have maxima at Γ (one valley) and at the zone-boundary point k = (0, 0, 0.5) (one valley, 0.16 eV lower). Here k is in the reciprocal axes of the conventional cell. Valleys with a barrier of under 15 meV between them count as one.", "The values without an axis are for grains of all orientations side by side. In so low a symmetry the axes are the conductivity's principal ones, which are found anew at each doping and temperature. It can conduct under 5% as well along the third as it does at best, so the coefficient there is of little use."]}, "run_times": {"this_property": ["r²SCAN+SOC single point with band energies, 5 runs (30 atoms, 36 k-points): from 16 s (bands at 10 k-points) to 46 s (bands at 83 k-points) on 16 vCPUs (AMD EPYC), summing to 2.9 min.", "Gaussian-process model of a hybrid's correction to the bands, 3 runs: 2 s each on 4 vCPUs (Intel Xeon), summing to 6 s.", "HSE06+SOC single point with band energies, 2 runs (30 atoms, 18 k-points, light settings): 1.8 min (bands at 12 k-points) and 2.5 min (bands at 18 k-points) on 16 vCPUs (AMD EPYC).", "BoltzTraP2, band interpolation and Boltzmann transport (30 atoms, 7 bands, 275 irreducible k-points): 5 s on 4 vCPUs (Intel Xeon).", "BoltzTraP2, band interpolation and search for valleys (30 atoms, 7 bands, 275 irreducible k-points): 4 s on 4 vCPUs (Intel Xeon).", "Together these used 1.9 vCPU-hours."]}}